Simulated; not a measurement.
{"material": "amorphous Hf₀.₆Ti₀.₄O₂ on Si", "family": "amorphous insulators on silicon, germanium and other cubic channels", "design": {"channel": "Si", "host": "Hf", "guest": "Ti", "share": 0.4, "nitrogen": 0}, "what": "one cell of amorphous Hf₀.₆Ti₀.₄O₂", "formula": "Hf21Ti14O70", "method": "Quenched from the melt with the learned potential PET-MAD, which also gave the vibrations, and relaxed with its cell in r²SCAN (our DFT code). The gap with vibrations is from one snapshot, so its difference from the gap at rest is noisy. A gap is at Γ. It passes over one filled level for every 20 anions, and up to as many empty ones that are spread over fewer than ten atoms. The optical permittivity is from r²SCAN in VASP.", "check_against_measurements": {"summary": "This method failed its check, against internal photoemission from one group on 12 channels and photoemission from seven groups on silicon. Between channels, a change in the insulator's conduction edge over the channel's valence edge was 0.68 eV off (root mean square), where 0.5 was allowed and predicting no change gives 0.70. A change of insulator was 0.69 eV off for electrons, against 0.64, and 0.87 for holes, against 0.92. Without silica, both were about twice as far off as predicting no change. Against internal photoemission, the conduction edges of insulators other than silica lay 0.5 eV too low on silicon, on average, and 0.5 eV too high on germanium. Barriers for holes were 0.7 eV too high on average, and Al₂O₃'s and HfO₂'s on silicon 0.9 to 2.3 eV too high. Nine of the alloy channels weren't compared, SiGe among them. The channel's gap, which the barrier for electrons subtracts, is unchecked, as are the density, the permittivity and the bonds.", "properties": {}}, "caveats": ["By our own rule, a cell is partly crystallised if its cations' strongest Bragg peak is over half a perfect crystal's. Glassy ones have 0.15 to 0.4 of it, and some lie between.", "The hybrid's gaps of these glasses can miss those of real films by about 2 eV either way. Silica's is 9.9 eV against a measured 8.9 (Afanas'ev and Stesmans, 2000)."], "quench_ps": 13.8, "partly_crystallised": false, "density_g_cm3": 6.962, "optical_permittivity_zz": 4.554, "gap_ev": {"r2scan": 3.625, "hse06": 4.744, "dielectric_dependent_pbe0": 5.216, "dielectric_dependent_pbe0_with_vibrations": 4.905}, "cations": {"Hf": {"anions_around": 6.667, "median_bond_angstrom": 2.13}, "Ti": {"anions_around": 5.429, "median_bond_angstrom": 1.936}}, "largest_force_left_ev_angstrom": 0.024, "structure_from_learned_potential": {"lattice_angstrom": [[10.964, 0.0, 0.0], [0.0, 10.964, 0.0], [0.0, 0.0, 10.964]], "sites_fractional": [["O", 0.0503, 0.6117, 0.475], ["Hf", 0.2851, 0.1316, 0.147], ["Ti", 0.595, 0.6303, 0.8948], ["O", 0.4271, 0.4428, 0.5994], ["Hf", 0.9881, 0.0061, 0.4534], ["Hf", 0.1602, 0.2372, 0.6946], ["O", 0.9646, 0.6028, 0.2362], ["O", 0.6016, 0.0478, 0.378], ["O", 0.6395, 0.0465, 0.9686], ["O", 0.8249, 0.0949, 0.4307], ["O", 0.7258, 0.5414, 0.9671], ["O", 0.9958, 0.8726, 0.314], ["O", 0.916, 0.9484, 0.6139], ["Ti", 0.464, 0.2854, 0.5697], ["O", 0.8211, 0.6816, 0.5203], ["Ti", 0.8151, 0.4871, 0.8084], ["Hf", 0.8672, 0.5111, 0.0928], ["Ti", 0.0778, 0.0316, 0.0122], ["Hf", 0.6247, 0.7032, 0.1886], ["Hf", 0.2941, 0.0208, 0.5435], ["O", 0.7083, 0.2604, 0.2623], ["O", 0.9089, 0.4951, 0.6715], ["O", 0.0677, 0.1899, 0.0558], ["O", 0.9773, 0.8812, 0.0494], ["O", 0.6259, 0.2223, 0.6052], ["Hf", 0.3084, 0.6869, 0.0655], ["Ti", 0.9175, 0.2569, 0.9963], ["O", 0.3681, 0.791, 0.2313], ["O", 0.4582, 0.2643, 0.7508], ["Ti", 0.4147, 0.575, 0.6913], ["O", 0.7356, 0.6428, 0.7664], ["O", 0.331, 0.5085, 0.0064], ["O", 0.4644, 0.0918, 0.1523], ["O", 0.4789, 0.0332, 0.5889], ["O", 0.3188, 0.2837, 0.0412], ["Ti", 0.8955, 0.5361, 0.513], ["O", 0.1426, 0.7408, 0.175], ["Hf", 0.3607, 0.4115, 0.1657], ["Ti", 0.4291, 0.6957, 0.3917], ["O", 0.7882, 0.4411, 0.4315], ["O", 0.8577, 0.8701, 0.842], ["O", 0.2913, 0.8521, 0.6655], ["O", 0.1152, 0.1121, 0.5285], ["Ti", 0.1223, 0.5779, 0.3137], ["Hf", 0.0233, 0.7704, 0.8877], ["O", 0.157, 0.9904, 0.1644], ["O", 0.5253, 0.2633, 0.954], ["O", 0.7128, 0.3746, 0.7693], ["O", 0.5783, 0.7832, 0.3448], ["Hf", 0.786, 0.9289, 0.0231], ["O", 0.2447, 0.063, 0.9695], ["O", 0.0183, 0.1606, 0.326], ["O", 0.5157, 0.3276, 0.4183], ["O", 0.536, 0.365, 0.167], ["O", 0.2762, 0.2765, 0.2673], ["Hf", 0.4903, 0.9497, 0.2889], ["O", 0.374, 0.8608, 0.0034], ["Hf", 0.4867, 0.8482, 0.6403], ["Ti", 0.385, 0.3571, 0.8908], ["O", 0.9264, 0.412, 0.928], ["O", 0.2029, 0.7493, 0.9169], ["O", 0.4954, 0.715, 0.7761], ["Hf", 0.6359, 0.4215, 0.3272], ["O", 0.2549, 0.6068, 0.6827], ["O", 0.9001, 0.33, 0.1491], ["O", 0.6691, 0.8799, 0.6147], ["O", 0.4724, 0.6736, 0.5536], ["O", 0.1502, 0.893, 0.482], ["O", 0.2543, 0.0753, 0.7179], ["O", 0.4662, 0.9498, 0.81], ["Hf", 0.1522, 0.2662, 0.4112], ["Ti", 0.5308, 0.911, 0.9643], ["Hf", 0.6325, 0.2191, 0.8055], ["O", 0.3085, 0.0309, 0.3277], ["O", 0.7254, 0.5473, 0.2058], ["O", 0.488, 0.5006, 0.8367], ["O", 0.7582, 0.0887, 0.7374], ["O", 0.9587, 0.6468, 0.0033], ["O", 0.0956, 0.423, 0.3296], ["O", 0.9034, 0.0728, 0.9481], ["O", 0.012, 0.7345, 0.7048], ["O", 0.5086, 0.658, 0.0493], ["O", 0.7972, 0.7807, 0.1516], ["Hf", 0.1589, 0.7205, 0.5849], ["Hf", 0.6142, 0.2026, 0.1005], ["Hf", 0.2081, 0.8662, 0.3011], ["Ti", 0.9665, 0.7691, 0.1843], ["O", 0.8064, 0.0674, 0.1636], ["O", 0.7495, 0.2486, 0.9773], ["O", 0.0838, 0.9491, 0.8483], ["O", 0.655, 0.8052, 0.9349], ["O", 0.1068, 0.3491, 0.563], ["O", 0.248, 0.6885, 0.4109], ["Hf", 0.2794, 0.9295, 0.8453], ["Hf", 0.8165, 0.78, 0.6698], ["O", 0.5931, 0.8905, 0.1383], ["O", 0.0007, 0.1826, 0.7647], ["Hf", 0.6702, 0.0607, 0.5426], ["O", 0.5053, 0.5699, 0.3038], ["Ti", 0.8522, 0.1773, 0.2728], ["Ti", 0.9135, 0.0414, 0.7725], ["O", 0.3103, 0.2159, 0.5269], ["O", 0.2663, 0.5591, 0.218], ["O", 0.4017, 0.8704, 0.4547], ["O", 0.2437, 0.3464, 0.8104]]}, "structure_after_r2scan": {"lattice_angstrom": [[11.038, -0.042, -0.082], [-0.042, 11.025, 0.082], [-0.082, 0.082, 10.857]], "sites_fractional": [["O", 0.0517, 0.6111, 0.4752], ["Hf", 0.2871, 0.1318, 0.1473], ["Ti", 0.5945, 0.6288, 0.8951], ["O", 0.4077, 0.4417, 0.6003], ["Hf", 0.9894, 0.0047, 0.4526], ["Hf", 0.1643, 0.234, 0.6942], ["O", 0.9645, 0.602, 0.2387], ["O", 0.5993, 0.0509, 0.3763], ["O", 0.6395, 0.0426, 0.9662], ["O", 0.8239, 0.0892, 0.4322], ["O", 0.727, 0.5388, 0.9654], ["O", 0.9977, 0.8712, 0.3149], ["O", 0.9171, 0.9482, 0.6142], ["Ti", 0.4605, 0.2894, 0.5673], ["O", 0.8233, 0.6888, 0.5153], ["Ti", 0.8116, 0.488, 0.8065], ["Hf", 0.8671, 0.5109, 0.093], ["Ti", 0.0785, 0.0327, 0.011], ["Hf", 0.6269, 0.7058, 0.1913], ["Hf", 0.296, 0.02, 0.543], ["O", 0.7072, 0.2609, 0.2653], ["O", 0.9069, 0.5007, 0.671], ["O", 0.0684, 0.1911, 0.0519], ["O", 0.9782, 0.8819, 0.0502], ["O", 0.6207, 0.2219, 0.6001], ["Hf", 0.3096, 0.6862, 0.0685], ["Ti", 0.9156, 0.2572, 0.9992], ["O", 0.3664, 0.7905, 0.2329], ["O", 0.4598, 0.2666, 0.7479], ["Ti", 0.4107, 0.573, 0.6911], ["O", 0.7321, 0.644, 0.7645], ["O", 0.3325, 0.51, 0.0105], ["O", 0.4646, 0.0911, 0.1509], ["O", 0.4795, 0.0293, 0.5887], ["O", 0.3232, 0.2852, 0.0429], ["Ti", 0.8944, 0.5431, 0.5106], ["O", 0.1422, 0.7379, 0.1779], ["Hf", 0.3635, 0.4118, 0.17], ["Ti", 0.4282, 0.6931, 0.3898], ["O", 0.7888, 0.4443, 0.4313], ["O", 0.8582, 0.8708, 0.8407], ["O", 0.2919, 0.8517, 0.6671], ["O", 0.1182, 0.1095, 0.5262], ["Ti", 0.1254, 0.579, 0.3148], ["Hf", 0.0239, 0.772, 0.8892], ["O", 0.1569, 0.9908, 0.1645], ["O", 0.5257, 0.2579, 0.9519], ["O", 0.7086, 0.3767, 0.7648], ["O", 0.5764, 0.783, 0.3477], ["Hf", 0.7872, 0.9298, 0.0202], ["O", 0.2448, 0.0637, 0.9696], ["O", 0.0135, 0.1605, 0.3261], ["O", 0.5107, 0.3448, 0.4178], ["O", 0.5376, 0.3638, 0.164], ["O", 0.2758, 0.2746, 0.2672], ["Hf", 0.4902, 0.9486, 0.2892], ["O", 0.3751, 0.8606, 0.0054], ["Hf", 0.4861, 0.8456, 0.6405], ["Ti", 0.3875, 0.3559, 0.892], ["O", 0.9228, 0.4115, 0.9276], ["O", 0.2016, 0.7503, 0.9204], ["O", 0.4945, 0.7136, 0.7792], ["Hf", 0.6389, 0.4236, 0.3229], ["O", 0.2535, 0.6096, 0.6893], ["O", 0.899, 0.3296, 0.1503], ["O", 0.6679, 0.8797, 0.6164], ["O", 0.4719, 0.6713, 0.5553], ["O", 0.1512, 0.8927, 0.483], ["O", 0.2585, 0.0743, 0.7178], ["O", 0.4655, 0.9461, 0.8098], ["Hf", 0.1507, 0.2659, 0.4081], ["Ti", 0.5327, 0.9056, 0.9644], ["Hf", 0.6329, 0.2191, 0.8032], ["O", 0.3105, 0.0285, 0.3266], ["O", 0.727, 0.5496, 0.2039], ["O", 0.4891, 0.499, 0.8373], ["O", 0.7594, 0.0926, 0.733], ["O", 0.9554, 0.6488, 0.0047], ["O", 0.0991, 0.4239, 0.3263], ["O", 0.9035, 0.0725, 0.9465], ["O", 0.012, 0.7355, 0.7056], ["O", 0.5109, 0.6603, 0.0495], ["O", 0.7981, 0.7849, 0.1547], ["Hf", 0.1581, 0.7215, 0.5877], ["Hf", 0.6144, 0.1998, 0.1008], ["Hf", 0.2085, 0.8653, 0.302], ["Ti", 0.9654, 0.768, 0.1856], ["O", 0.8009, 0.0694, 0.1623], ["O", 0.7481, 0.2456, 0.9758], ["O", 0.0843, 0.9498, 0.8484], ["O", 0.6591, 0.8038, 0.9382], ["O", 0.1109, 0.3456, 0.5614], ["O", 0.2481, 0.6888, 0.4151], ["Hf", 0.2799, 0.9298, 0.847], ["Hf", 0.8155, 0.7806, 0.6693], ["O", 0.5916, 0.8894, 0.1404], ["O", 0.0053, 0.1786, 0.7599], ["Hf", 0.6675, 0.0609, 0.5438], ["O", 0.5102, 0.5731, 0.3006], ["Ti", 0.8471, 0.1745, 0.2764], ["Ti", 0.9135, 0.0417, 0.7697], ["O", 0.3118, 0.2141, 0.5225], ["O", 0.2733, 0.5604, 0.2247], ["O", 0.4017, 0.8673, 0.4544], ["O", 0.2462, 0.344, 0.811]]}, "run_times": ["r²SCAN and HSE06 on the channel's crystal in our DFT code (8 atoms): 26 s on 16 vCPUs (Intel Xeon).", "melt, quench and vibrations of the glass with PET-MAD, 6 runs (105 atoms): 1,919 to 3,175 s each on 4 vCPUs (AMD EPYC).", "r²SCAN relaxation of the glass in our DFT code, 6 runs (105 atoms): 136 to 359 s each on 16 vCPUs (AMD EPYC).", "levels of the glass in our DFT code, once with HSE06 and twice with dielectric-dependent PBE0, 6 runs (105 atoms): 445 to 846 s each on 16 vCPUs (AMD EPYC, Intel Xeon).", "melt and quench of the insulator on the channel with PET-MAD, 10 runs (215 atoms): 458 to 1,498 s each on 16 vCPUs (AMD EPYC, Intel Xeon).", "r²SCAN relaxation of the stack in our DFT code, 10 runs (215 atoms): 150 to 654 s each on 16 vCPUs (AMD EPYC, Intel Xeon)."]}